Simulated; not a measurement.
{"formula": "CdZnTe2", "space_group": "P-4m2", "property": "doping limits", "method": {"name": "r²SCAN+rVV10 supercells of the charged native defects, at one k-point, corrected for their size, and set against HSE06's band edges", "program": "VASP 6.6.1, with our DFT code for the band edges and the permittivity, and pydefect 0.10.1 for the correction", "known_error": "Where two crystals' limits differed by 0.75 eV or more, the one with the lower value had reached the higher measured carrier density in 26 of 26 p-type pairs, mostly against three oxides, and 36 of 47 n-type ones, and in wide gaps the limits can be too hopeful by 0.7 eV or more."}, "notes": ["The limits are from vacancies of Cd, Zn and Te; interstitial Cd, Zn and Te; the antisites Te on Cd, Te on Zn, Cd on Te and Zn on Te. Net charges are in brackets, with any spin. With its electrons paired, each is taken at its usual charges, or, if it has none, at growing charges of both signs, up to one that is too great for it, and beyond 4 only as far as its ions' full charges lead. Unpaired electrons are tried where one of those states has a level for them. A listed state needn't be the defect's stable one anywhere in the gap, and at a high charge may include carriers that the host traps beside it. The supercell has 48 atoms, and its images lie 11.8 Å apart. There, at one mean-value k-point, away from Γ, VASP relaxed 51 defect structures with PBEsol, and then, with r²SCAN+rVV10, each defect's best at each charge that it held. A relaxation stops, often at its first step in the second functional, once it is predicted to gain under 4 meV more in the first or 8 meV in the second, and that gain is counted. One that runs out of steps may have up to 50 meV left. The size correction (after Kumagai and Oba) uses a static permittivity of 10.4 to 10.6 by axis.", "A limit is the Fermi level at which the first of these native defects costs nothing, and says nothing of whether a dopant dissolves or is shallow.", "The remaining notes are on the crystal's structure and ground state.", "The gap in r²SCAN+rVV10 is typically 20 to 30% too narrow, by our tests.", "With spin–orbit coupling a gap in r²SCAN+rVV10 is usually too narrow, so it needn't be nearer the real one than the gap without."], "caution": "Some of these results are doubtful; see the notes after them.", "structure": {"cell": {"a": 4.436, "c": 6.346}, "sites": [["Cd", "1a", 0, 0, 0], ["Zn", "1c", 0.5, 0.5, 0.5], ["Te", "2g", 0, 0.5, 0.2705]], "relaxed_in": "r²SCAN+rVV10", "starting_structure": "an ordered model of a disordered alloy, made by putting other elements into a structure from the Materials Project or the Crystallography Open Database and relaxing it with the learned potential PET-OMat"}, "values": {"host_band_gap_eV": 1.82, "p_type_limit_above_valence_band_eV": -0.45, "n_type_limit_below_conduction_band_eV": 0.07, "growth_for_these_limits": "the best for each doping"}, "ground_state": {"method": "r²SCAN+rVV10", "program": "our DFT code", "energy_above_hull_meV_per_atom": 12, "magnetic_order": "none"}, "notes_on_the_results": {"notes": ["Aligned by the mean electrostatic potential, HSE06's valence-band top lies 0.24 eV below r²SCAN+rVV10's, and its conduction-band bottom 0.21 eV above r²SCAN+rVV10's, whose gap is 1.37 eV with the supercell's settings. These values leave out spin–orbit coupling, which narrows the ground state's gap by 0.27 eV. The chemical potentials are bounded by the crystal's competing phases, calculated in our DFT code with r²SCAN+rVV10 at 0 K. Any lower form of its own formula is ignored. These energies put the crystal 12 meV per atom above its competing phases of other formulas, which is within the functional's error, so it is taken as level with them, which narrows the chemical potentials' range or fixes them.", "p-type limit: −0.45 eV, counted from the valence-band top into the gap, and so inside the band. Only with the Fermi level there would interstitial Zn (2+) cost nothing. This is with chemical potentials, counted from the elements at 0 K, of −1.03 eV for Cd, −1.07 eV for Zn and 0.00 eV for Te, in equilibrium with elemental Te, solid CdTe from the Materials Project and solid ZnTe from the Materials Project.", "In that growth, with the Fermi level at the valence-band top, the formation energies, in the order in which the donors would pin it, are 0.91 eV for interstitial Zn (2+), 0.97 eV for interstitial Cd (2+), 0.98 eV for Te on Cd (2+), 1.01 eV for Te on Zn (2+), 1.54 eV for the Te vacancy (2+), 1.06 eV for Te on Zn (+, spin 1/2), 1.13 eV for Te on Cd (+, spin 1/2), 2.58 eV for Cd on Te (2+), 3.18 eV for Zn on Te (2+), 2.08 eV for interstitial Cd (+, spin 1/2), 2.14 eV for interstitial Zn (+, spin 1/2), 2.52 eV for the Te vacancy (+, spin 1/2), 3.33 eV for Cd on Te (+, spin 1/2) and 3.74 eV for Zn on Te (+, spin 1/2). Interstitial Zn (2+) has 4 Te at 2.68 Å and 3 Zn at 3.23 to 3.26 Å.", "n-type limit: 0.07 eV, counted from the conduction-band bottom into the gap. With the Fermi level there, the Zn vacancy (2−) costs nothing. By HSE06's edges that is too near the edge to tell whether n-type doping is hindered. This is with chemical potentials, counted from the elements at 0 K, of 0.00 eV for Cd, −0.03 eV for Zn and −1.03 eV for Te, in equilibrium with elemental Cd, solid CdTe from the Materials Project and solid ZnTe from the Materials Project.", "In that growth, with the Fermi level at the conduction-band bottom, the formation energies, in the order in which the acceptors would pin it, are −0.13 eV for the Zn vacancy (2−), −0.06 eV for the Cd vacancy (2−), 1.19 eV for the Te vacancy (2−), 1.92 eV for the Te vacancy (3−, spin 1/2), 1.52 eV for Zn on Te (2−), 1.60 eV for Cd on Te (2−), 2.53 eV for Zn on Te (3−, spin 1/2), 3.51 eV for Zn on Te (4−), 3.63 eV for Cd on Te (4−), 2.82 eV for Cd on Te (3−, spin 1/2), 1.36 eV for the Zn vacancy (−, spin 1/2), 1.40 eV for the Cd vacancy (−, spin 1/2), 1.56 eV for Cd on Te (−, spin 1/2), 1.65 eV for Zn on Te (−, spin 1/2), 3.41 eV for interstitial Te (2−), 1.81 eV for the Te vacancy (−, spin 1/2) and 3.59 eV for interstitial Te (−, spin 1/2). Where a defect costs more at a greater charge, by these energies it never takes that charge with the Fermi level in the gap. Around the Zn vacancy (2−), its 4 nearest Te (at first 2.65 Å away) move about 0.15 Å inwards.", "Te on Cd (4+), Te on Cd (3+), Te on Zn (4+), Te on Zn (3+), Cd on Te (4+), Cd on Te (3+), Zn on Te (4+) and Zn on Te (3+) are left out, since each doesn't hold that charge here, and takes electrons from the valence band or from distant atoms. Whether a defect holds a charge was tested only in PBEsol or r²SCAN, so a state that is left out might be held with the Fermi level between r²SCAN's band edge and HSE06's. The p-type limit lies beyond r²SCAN's own band edge, so such a state could pin the Fermi level sooner. A hole or an electron in a wide orbital that is made of a band's own states is taken to move with that band's edge from r²SCAN to HSE06. The formation energies above include that change, which is 0.24 eV for the Cd vacancy (−, spin 1/2) and 0.24 eV for the Zn vacancy (−, spin 1/2).", "The remaining notes are on the crystal's structure and ground state.", "Another structure of this formula, one from the Materials Project in space group I-42d, lies 8 meV per atom below the crystal."]}, "run_times": {"this_property": ["Our DFT code, r²SCAN single point, 2 runs (4 atoms): 5 s (72 k-points) and 7 s (294 k-points) on 4 vCPUs (AMD EPYC).", "Our DFT code, r²SCAN single point with band energies, 3 runs (4 atoms): from 4 s (72 k-points, bands at 13 k-points) to 10 s (72 k-points, bands at 66 k-points) on 4 vCPUs (AMD EPYC), summing to 18 s.", "Our DFT code, HSE06 single point with band energies (4 atoms, 108 k-points, bands at 2 k-points): 22 s on 16 vCPUs (Intel Xeon).", "Our DFT code, r²SCAN DFPT Γ-point phonons, permittivity and Born charges with their ground state (4 atoms, 245 k-points, 700-point k-mesh for the density and further k-points of its own for the field's response): 1.8 min on 4 vCPUs (Intel Xeon Platinum 8375C).", "pydefect, finite-size charge corrections, 82 runs: 1 to 3 s each on 4 vCPUs, summing to 2.7 min.", "Its runs, timed or not, include those on the perfect crystal, and any on an element, but not those behind its hull of competing phases."]}}